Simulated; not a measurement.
{"formula": "Y6CP2Te3", "space_group": "C2/m", "property": "electric field gradients and quadrupole couplings", "method": {"name": "r²SCAN", "program": "dft", "known_error": "In our tests on 74 crystals, 83 quadrupole couplings of various elements lay typically 10% from the measured ones, and within 25% four times in five, though small ones can be far off."}, "notes": ["The gradients are for atoms at rest. Vzz is the tensor's principal value of largest size. A site's number counts its element's sites in the structure's order.", "Spin–orbit coupling is left out, which can move the gradients at and beside Te. In our tests it moved some heavy elements' by next to nothing, and Bi's in Bi₂Se₃ by over half."], "caution": "Some of these results are doubtful; see the notes after them.", "structure": {"cell": {"a": 7.015, "b": 12.141, "c": 7.367, "beta": 108.47}, "sites": [["Y", "4i", 0.2411, 0, 0.7938], ["Y", "8j", 0.2217, 0.1547, 0.2012], ["C", "2a", 0, 0, 0], ["P", "4g", 0, 0.3341, 0], ["Te", "2d", 0, 0.5, 0.5], ["Te", "4h", 0, 0.1728, 0.5]], "relaxed_in": "r²SCAN", "starting_structure": "a calculated one from the Alexandria database"}, "values": {"sites": {"Y1": {"Vzz_1e21_V_per_m2": -1.08, "asymmetry": 0.65}, "Y2": {"Vzz_1e21_V_per_m2": -1.34, "asymmetry": 0.27}, "C": {"Vzz_1e21_V_per_m2": 0.16, "asymmetry": 0.38, "Vzz_axis": "at 80° to its shortest bond (to Y)"}, "P": {"Vzz_1e21_V_per_m2": 0.16, "asymmetry": 0.77}, "Te1": {"Vzz_1e21_V_per_m2": 6.89, "asymmetry": 0.97}, "Te2": {"Vzz_1e21_V_per_m2": 6.68, "asymmetry": 0.52}}}, "ground_state": {"method": "r²SCAN", "program": "dft", "energy_above_hull_meV_per_atom": 11, "magnetic_order": "none"}, "notes_on_the_results": {"notes": ["By Löwdin's projections, C's p orbital along the axis of Vzz holds 1.17 electrons, and the two across it 1.17 each on average. These counts move charge from anions to cations, so they compare only between sites with like neighbours, and to about 0.03 electron. In our tests an imbalance of under 0.2 electron followed the gradient poorly.", "At Y1, Y2, P, Te1 and Te2, a coarser mesh of k-points may change the gradient by up to a quarter, or by 0.04 × 10²¹ V/m² where it is small.", "Where the asymmetry is near 1, Vzz's sign and axis say little."]}, "run_times": {"this_property": ["r²SCAN single point with electric field gradients, 2 runs (12 atoms): 13 s (288 k-points) and 29 s (648 k-points) on 16 vCPUs (AMD EPYC).", "r²SCAN single point (12 atoms, 288 k-points): 19 s on 16 vCPUs (AMD EPYC).", "Together these used 16 vCPU-minutes."]}}